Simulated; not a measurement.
{"formula": "Ba2In2O5", "space_group": "Ima2", "property": "lattice thermal conductivity", "of": {"temperature_K": 300}, "method": {"name": "the phonons' Boltzmann equation with three-phonon, four-phonon and isotope scattering, and wave-like tunnelling between branches, on forces from r²SCAN", "program": "The DFT code, phono3py 4.13 and FourPhonon 1.3, with our own scripts for the force constants", "known_error": "In our test of r²SCAN near 300 K on 44 crystals that are bonded in three dimensions, it lay typically 13% above single crystals' measured values and 50% above polycrystals', and one in ten was off by a factor of 2."}, "notes": ["The crystal is taken as perfectly ordered, and any mixing of its elements on one kind of site, as in a solid solution, would usually lower the conductivity, and greatly if their masses differ widely.", "The conductivity is a mean over directions, for the perfect lattice as it is at 0 K, whether or not that survives to this temperature.", "The force constants were fitted to the forces in 78 randomly displaced supercells, with Born charges found by perturbation theory with r²SCAN.", "The strongest bonds set the cubic forces' share, which says little of a loosely held atom.", "The carriers' medians are weighted by the heat that each mode carries, and that of the free path needn't be the product of the other two. These medians follow whichever modes still carry the heat, so more scattering can raise them.", "Branches are counted from the lowest at each wavevector.", "The phonons' mesh has 378 wavevectors, and a listed mode's share of the heat is that of all its equivalent wavevectors together. The modes nearest Γ also stand for the longer waves that the mesh misses, so their shares, and those of the lowest frequencies, depend on the mesh.", "Tunnelling between branches is in the conductivity, and is left out of the shares of the heat and of the medians. Tunnelling isn't calculated again for any figure in grains, with one isotope or without four-phonon scattering.", "The grains' walls are taken to scatter every phonon.", "Wavevectors q are in the reciprocal axes of the conventional cell.", "The remaining notes are on the crystal's structure and ground state.", "The gap of an oxide of Zn, Cd, In or tetravalent Sn in r²SCAN is often half the real one."], "caution": "The crystal's structure or ground state is in some doubt; see the notes after the results.", "structure": {"cell": {"a": 16.709, "b": 6.135, "c": 5.983}, "sites": [["Ba", "8c", 0.1089, 0.0153, 0], ["In", "4a", 0, 0, 0.4952], ["In", "4b", 0.25, 0.5633, 0.0263], ["O", "4b", 0.25, 0.6332, 0.3687], ["O", "8c", 0.0081, 0.7459, 0.2488], ["O", "8c", 0.1371, 0.0537, 0.4742]], "relaxed_in": "r²SCAN", "starting_structure": "a calculated one from the Materials Project"}, "values": {"conductivity_W_per_m_K": 2.8, "conductivity_by_axis_W_per_m_K": {"a": 2.7, "b": 2.6, "c": 2.9}, "isotopically_pure_conductivity_W_per_m_K": 2.8, "conductivity_in_100_nm_grains_W_per_m_K": 1.9, "lattice_thermal_diffusivity_mm2_per_s": 1.3, "isochoric_heat_capacity_MJ_per_m3_K": 2.09, "heat_carriers": {"median_free_path_nm": 45, "median_speed_km_per_s": 2.4, "median_lifetime_ps": 16, "percent_of_heat_capacity_that_carries_half_the_heat": 0.43}, "frequency_below_which_heat_is_carried_cm-1": {"50%": 41, "90%": 162}, "percent_of_heat_by_frequency_cm-1": {"0 to 50": 64, "50 to 100": 21, "100 to 150": 5, "150 to 200": 3, "200 to 250": 2, "250 to 300": 1, "over 300": 5}, "percent_of_heat_by_branch": {"1": 21, "2": 32, "3": 25, "4": 1, "5": 1, "6": 1, "7 to 54": 18}, "modes_that_carry_the_most_heat": [{"branch": 2, "at": "q = (0, 0, 1/9)", "equivalent_wavevectors": 2, "frequency_cm-1": 16, "speed_km_per_s": 2.5, "lifetime_ps": 130, "percent_of_heat": 3.9}, {"branch": 1, "at": "q = (1/3, 0, 0)", "equivalent_wavevectors": 2, "frequency_cm-1": 17, "speed_km_per_s": 2.5, "lifetime_ps": 110, "percent_of_heat": 3.5}, {"branch": 2, "at": "q = (1/3, 1/7, 1/9)", "equivalent_wavevectors": 8, "frequency_cm-1": 31, "speed_km_per_s": 2.5, "lifetime_ps": 31, "percent_of_heat": 3.3}, {"branch": 3, "at": "q = (1/3, 1/7, 0)", "equivalent_wavevectors": 4, "frequency_cm-1": 51, "speed_km_per_s": 4.5, "lifetime_ps": 17, "percent_of_heat": 3.3}, {"branch": 3, "at": "q = (1/3, 0, 1/9)", "equivalent_wavevectors": 4, "frequency_cm-1": 45, "speed_km_per_s": 4.6, "lifetime_ps": 17, "percent_of_heat": 3.2}, {"branch": 3, "at": "q = (0, 0, 1/9)", "equivalent_wavevectors": 2, "frequency_cm-1": 31, "speed_km_per_s": 4.8, "lifetime_ps": 28, "percent_of_heat": 3.1}, {"branch": 3, "at": "q = (0, 1/7, 0)", "equivalent_wavevectors": 2, "frequency_cm-1": 37, "speed_km_per_s": 4.3, "lifetime_ps": 24, "percent_of_heat": 2.9}, {"branch": 3, "at": "q = (1/3, 1/7, 1/9)", "equivalent_wavevectors": 8, "frequency_cm-1": 58, "speed_km_per_s": 4.1, "lifetime_ps": 9.8, "percent_of_heat": 2.8}], "heat_capacity_weighted_anharmonic_linewidth_percent_of_frequency": 3.3, "cubic_forces_at_classical_thermal_displacements_percent_of_harmonic": 20, "four_phonon_percent_of_heat_carrying_phonons_scattering": 8, "tunnelling_percent_of_conductivity": 13}, "ground_state": {"method": "r²SCAN", "program": "dft", "energy_above_hull_meV_per_atom": 1, "magnetic_order": "none"}, "notes_on_the_results": {"notes": ["The conductivity would be 8% higher without four-phonon scattering, and unchanged in the relaxation-time approximation.", "Our own correction for the longest sound waves, which phono3py's mesh samples poorly, gives 16% of the conductivity.", "A separate calculation of its harmonic spectrum, by frozen waves, found no imaginary mode at its own wavevectors.", "The remaining notes are on the crystal's structure and ground state.", "Learned potentials relaxed some other structures of this formula and put them higher, and DFT didn't calculate them, so one may still be lower."]}, "run_times": {"this_property": ["Drawing of randomly displaced supercells: 2 s on 4 vCPUs (AMD EPYC).", "r²SCAN single point, 82 runs: from 7 s (54 atoms, 2×2×2 k-mesh) to 34 s (90 atoms, 12 k-points) on 16 vCPUs (AMD EPYC), summing to 20 min.", "r²SCAN DFPT permittivity and Born charges with their ground state (18 atoms, 72 k-points, 72-point k-mesh for the density and further k-points of its own for the field's response): 63 s on 16 vCPUs (AMD EPYC).", "phono3py and FourPhonon, phonon Boltzmann transport with three-phonon scattering and randomly sampled four-phonon processes, after a fit of force constants to given forces (18 atoms, 378 three-phonon q-points): 4.0 min on 16 vCPUs (Intel Xeon).", "Together these used 6.6 vCPU-hours."]}}